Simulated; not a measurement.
{"material": "amorphous SiO₂/largely crystalline HfO₂ with an oxide layer of Y, at 3.6×10¹⁴ cations/cm²", "family": "thinner and thicker dipole layers between amorphous silica and largely crystalline hafnia", "design": {"dopant": "Y", "codopant": null, "share": 50, "cations": 4}, "added_cations_1e14_per_cm2": {"Y": 3.63}, "method": "Learned potentials made this structure. NEP89 quenched the two films, and PET-MAD relaxed them, and then, with every mass set to 25 u, melted the middle of the stack at 5000 K, held it at 3200 K for 4.5 ps, cooled it to 1400 K in 9 ps and then to 100 K, and relaxed it. r²SCAN at 500 eV (PAW, Γ point, dipole correction) then relaxed it for up to 12 steps, towards 0.12 eV/Å. Atoms tagged 0 stayed where the potentials put them, and those tagged 2 moved as one body. The undoped stacks' and crystalline oxides' values were calculated beforehand in the DFT code, with the same PAW files. A threshold shift is the vacuum step of a blank, which is the same stack with a layer of HfO₂, less this stack's. The blank's layer has as many cations as this one. What HSE06 adds to the blank is taken from a blank with eight. No cell was tested for whether bonds still join the silica to the hafnia.", "check_against_measurements": "At this dose the method failed its check. With La, Al and Y, mean shifts from the blank were 0.165 V off, where predicting no shift gives 0.166, though the three came out in the measured order. From the stack with no layer, which wasn't the check's zero, they were 0.05 V off. The measured values were interpolated or scaled from other doses, and the other elements and quantities are unchecked at this one. Measured with Y alone, in other stacks: −0.14 V for 0.1 nm of its oxide, and −0.22 V for 0.7 nm (Zheng et al., IEEE Transactions on Electron Devices, 2022).", "limits": "There is no silicon channel, gate metal or fixed charge, and the layer was put at the interface by hand. The potentials have no explicit long-range electrostatics. PET-MAD's energies favour large dipoles more than r²SCAN's do, so it probably exaggerates differences between layers. The slab's free faces can set its gap. The melt's height is fixed by an assumed volume for each oxide, which the added thickness mostly repeats.", "note": "This is one small glass. Its step scatters from glass to glass by 0.6 to 1.2 V, depending on the layer, so only the mean of many is a prediction. A state's shares are as the DFT code divides it among the atoms, and another division would give other shares.", "zero_of_the_shifts": "The blank only adds HfO₂ to HfO₂, which should shift nothing, yet its vacuum step lies 0.21 ± 0.05 V from that of the stack with no layer, for an unknown cause. So the zero of these shifts is unsure by about that much, and those from the blank were mostly more negative than the measured ones. This layer's mean shift is negative from the blank and positive from the stack with no layer, so the calculation doesn't show which way it moves a threshold.", "threshold_shift_of_all_cells_V": {"mean": -0.165, "standard_error": 0.071, "cells": 128, "mean_from_the_stack_with_no_layer": 0.048}, "r2SCAN": {"vacuum_step_hafnia_less_silica_eV": -1.08, "slab_gap_eV": 4.249, "highest_filled_state_shares": {"O": 0.94, "Si": 0.0, "Hf": 0.05, "Y": 0.01}, "lowest_empty_state_shares": {"O": 0.4, "Si": 0.03, "Hf": 0.57, "Y": 0.01}, "threshold_shift_V": 0.417, "largest_force_left_eV_per_angstrom": 1.686, "dopants": {"Y": {"effective_coordination_number": 5.18, "oxygen_bond_angstrom": 2.229, "share_of_its_oxygens_on_Si": 0.35, "share_of_its_oxygens_on_Hf": 0.71}}, "Si_O_Si_bridges": 42, "oxygens_on_one_Si": 12, "O_O_bonds": 0}, "structure_from_the_learned_potentials": {"cell_angstrom": [10.5, 10.5, 27.0], "elements": "O Si Si O Si Si O O O O O O O O Si Si O Si O O Si O Si O O O O O O O O O Si Si Si Si O Si O O O O O O O O O Si Si Si O O Si O Si Si Si O O Si O Si O O O O O O O O Si O O O O Hf O Hf Hf O O Hf O O Hf O O O O O O O O O Hf O O O O Hf Hf O Hf Hf Hf O O Hf O Hf O O Hf Hf Hf O Hf O Hf Hf O Hf O O O O O O O O O O O O Hf O O Hf O O Hf Hf O O Y O O Y Y O O Y O O", "tags": "0011110101001001111010101000011110000011100111111000010001011110000010012121122121112112222211121212122112222122222112121111111221211112222112121111111111", "positions_angstrom": [[3.792, 8.636, 7.735], [7.759, 6.128, 6.002], [9.646, 1.12, 9.491], [4.456, 6.929, 17.703], [10.434, 8.77, 9.008], [0.448, 8.127, 11.904], [2.529, 9.743, 5.806], [4.009, 5.108, 9.865], [0.84, 8.974, 7.609], [9.611, 7.368, 9.014], [9.82, 1.981, 8.138], [0.315, 0.647, 6.118], [0.752, 8.779, 10.414], [5.934, 2.507, 5.712], [5.158, 8.145, 8.476], [8.851, 9.007, 13.986], [7.906, 3.855, 11.854], [3.22, 0.987, 9.152], [1.168, 0.355, 13.125], [5.305, 6.587, 8.094], [0.469, 1.467, 12.236], [7.894, 6.068, 7.613], [4.146, 5.066, 11.468], [7.062, 10.428, 5.666], [6.372, 3.081, 9.718], [6.581, 5.103, 5.554], [7.075, 1.338, 7.864], [5.059, 8.904, 5.429], [7.426, 7.683, 5.593], [5.28, 8.391, 10.05], [1.851, 8.176, 12.759], [6.078, 0.442, 10.304], [7.836, 3.476, 10.284], [0.003, 4.905, 6.141], [1.467, 10.311, 6.891], [2.9, 5.617, 5.935], [6.392, 8.9, 7.734], [5.436, 4.038, 6.019], [3.7, 1.192, 12.726], [2.654, 5.478, 11.998], [8.503, 1.987, 10.228], [0.161, 3.307, 5.988], [8.515, 2.015, 5.815], [5.437, 5.787, 12.025], [10.346, 6.677, 11.721], [0.29, 1.114, 10.656], [2.858, 2.153, 10.186], [8.048, 2.696, 13.014], [6.077, 1.575, 9.113], [7.073, 1.446, 6.246], [10.377, 5.223, 7.74], [4.625, 1.343, 8.443], [3.629, 8.592, 6.099], [8.718, 4.724, 9.678], [6.535, 8.962, 6.095], [9.963, 1.967, 6.518], [4.356, 5.309, 8.359], [1.599, 2.703, 12.236], [9.2, 5.596, 5.42], [3.177, 2.368, 11.777], [3.503, 10.218, 10.162], [4.992, 9.812, 10.761], [9.423, 10.068, 9.074], [1.372, 5.433, 5.467], [4.016, 4.548, 5.348], [2.956, 5.472, 7.561], [5.168, 4.098, 7.635], [2.117, 0.875, 7.965], [8.519, 7.521, 14.572], [3.246, 7.139, 5.528], [9.157, 5.873, 8.593], [7.461, 9.703, 13.594], [4.417, 7.92, 21.652], [9.849, 1.982, 16.215], [0.919, 0.234, 21.607], [6.051, 0.534, 17.426], [4.501, 1.735, 17.832], [0.919, 4.114, 20.117], [4.419, 9.366, 20.13], [9.852, 9.042, 12.735], [6.171, 5.529, 19.635], [2.534, 6.105, 17.594], [6.872, 1.629, 12.94], [9.226, 9.69, 15.534], [4.418, 4.113, 20.119], [7.755, 1.588, 17.488], [4.294, 9.653, 17.783], [6.17, 0.279, 19.645], [0.918, 5.48, 21.592], [7.916, 0.234, 21.606], [7.921, 5.481, 21.592], [2.669, 5.528, 19.636], [6.254, 6.931, 15.956], [6.192, 9.577, 15.903], [2.844, 0.557, 17.523], [7.916, 2.676, 21.648], [9.631, 2.171, 12.848], [7.916, 7.921, 21.65], [8.041, 6.885, 17.714], [6.167, 6.776, 21.222], [7.752, 8.251, 16.326], [4.416, 2.674, 21.65], [0.919, 9.368, 20.132], [4.328, 3.295, 16.19], [8.112, 3.266, 16.334], [2.669, 2.999, 19.835], [9.669, 8.253, 19.84], [7.918, 9.367, 20.131], [9.667, 0.28, 19.65], [6.141, 5.669, 17.6], [6.167, 8.253, 19.839], [2.668, 0.28, 19.648], [9.668, 6.774, 21.222], [9.667, 1.532, 21.231], [2.668, 6.776, 21.222], [0.758, 7.05, 17.728], [9.543, 0.347, 17.292], [0.918, 2.676, 21.647], [9.784, 5.795, 17.667], [6.168, 1.528, 21.229], [4.415, 4.358, 14.433], [4.463, 8.144, 15.974], [0.906, 4.794, 14.065], [6.274, 4.252, 16.164], [0.888, 4.402, 18.006], [7.929, 4.358, 18.068], [5.681, 1.594, 15.558], [9.667, 3.001, 19.836], [4.422, 0.232, 21.604], [2.597, 2.012, 16.151], [4.419, 5.48, 21.592], [9.524, 4.684, 16.062], [2.618, 7.406, 15.965], [0.942, 10.314, 17.744], [5.857, 0.28, 13.985], [9.669, 5.528, 19.634], [6.166, 3.0, 19.836], [7.917, 4.115, 20.118], [2.669, 8.254, 19.84], [4.494, 4.373, 17.985], [2.898, 9.84, 13.199], [2.668, 1.531, 21.23], [7.936, 9.593, 17.931], [0.918, 7.92, 21.651], [0.532, 4.76, 12.076], [3.76, 9.927, 14.938], [4.285, 3.486, 11.85], [2.789, 5.983, 14.209], [6.143, 5.576, 14.031], [2.706, 4.742, 16.157], [4.879, 9.586, 12.36], [0.908, 3.507, 15.826], [4.575, 7.268, 14.199], [7.904, 3.592, 14.321]]}, "structure_after_r2SCAN": {"cell_angstrom": [10.5, 10.5, 27.0], "elements": "O Si Si O Si Si O O O O O O O O Si Si O Si O O Si O Si O O O O O O O O O Si Si Si Si O Si O O O O O O O O O Si Si Si O O Si O Si Si Si O O Si O Si O O O O O O O O Si O O O O Hf O Hf Hf O O Hf O O Hf O O O O O O O O O Hf O O O O Hf Hf O Hf Hf Hf O O Hf O Hf O O Hf Hf Hf O Hf O Hf Hf O Hf O O O O O O O O O O O O Hf O O Hf O O Hf Hf O O Y O O Y Y O O Y O O", "tags": "0011110101001001111010101000011110000011100111111000010001011110000010012121122121112112222211121212122112222122222112121111111221211112222112121111111111", "positions_angstrom": [[3.792, 8.636, 7.735], [7.759, 6.128, 6.002], [9.631, 1.093, 9.459], [3.934, 7.156, 17.805], [10.423, 8.771, 9.008], [0.235, 8.2, 11.963], [2.529, 9.743, 5.806], [4.027, 5.116, 9.876], [0.84, 8.974, 7.609], [9.619, 7.364, 8.991], [9.82, 1.981, 8.138], [0.315, 0.647, 6.118], [0.641, 8.81, 10.472], [5.934, 2.507, 5.712], [5.158, 8.145, 8.476], [8.543, 9.27, 13.987], [8.205, 3.856, 11.851], [3.216, 1.007, 9.174], [1.196, 0.214, 12.884], [5.305, 6.587, 8.094], [0.46, 1.379, 12.153], [7.894, 6.068, 7.613], [3.858, 5.176, 11.485], [7.062, 10.428, 5.666], [6.392, 3.094, 9.761], [6.581, 5.103, 5.554], [7.075, 1.338, 7.864], [5.059, 8.904, 5.429], [7.426, 7.683, 5.593], [5.257, 8.427, 10.06], [1.57, 8.155, 12.889], [6.056, 0.451, 10.307], [7.879, 3.455, 10.29], [0.003, 4.905, 6.141], [1.467, 10.311, 6.891], [2.9, 5.617, 5.935], [6.392, 8.9, 7.734], [5.436, 4.038, 6.019], [3.69, 1.327, 12.983], [2.319, 5.516, 11.892], [8.474, 1.943, 10.202], [0.161, 3.307, 5.988], [8.515, 2.015, 5.815], [4.983, 6.123, 12.107], [10.079, 6.757, 11.749], [0.321, 1.156, 10.549], [2.918, 2.12, 10.304], [8.091, 2.613, 12.961], [6.076, 1.582, 9.124], [7.073, 1.446, 6.246], [10.377, 5.223, 7.74], [4.625, 1.343, 8.443], [3.629, 8.592, 6.099], [8.727, 4.713, 9.664], [6.535, 8.962, 6.095], [9.963, 1.967, 6.518], [4.356, 5.309, 8.359], [1.481, 2.69, 12.283], [9.2, 5.596, 5.42], [3.102, 2.41, 11.911], [3.477, 10.217, 10.142], [4.939, 9.848, 10.797], [9.386, 10.051, 9.032], [1.372, 5.433, 5.467], [4.016, 4.548, 5.348], [2.956, 5.472, 7.561], [5.168, 4.098, 7.635], [2.117, 0.875, 7.965], [7.756, 7.823, 14.402], [3.246, 7.139, 5.528], [9.157, 5.873, 8.593], [7.364, 10.344, 13.64], [3.986, 8.239, 21.619], [9.572, 2.273, 16.594], [0.489, 0.554, 21.574], [5.662, 0.86, 17.426], [4.043, 1.952, 17.714], [0.488, 4.434, 20.084], [3.989, 9.685, 20.097], [9.608, 9.101, 12.804], [5.74, 5.849, 19.602], [1.99, 6.344, 17.574], [6.612, 2.009, 12.691], [8.973, 9.753, 15.606], [3.988, 4.433, 20.086], [7.329, 1.894, 17.486], [3.956, 9.879, 17.89], [5.74, 0.598, 19.612], [0.488, 5.799, 21.559], [7.486, 0.553, 21.573], [7.49, 5.8, 21.559], [2.238, 5.847, 19.603], [5.622, 7.412, 16.01], [5.712, 10.008, 15.791], [2.44, 0.757, 17.274], [7.486, 2.995, 21.615], [9.534, 1.834, 12.779], [7.486, 8.24, 21.618], [7.565, 7.223, 17.588], [5.737, 7.095, 21.189], [7.225, 8.653, 16.254], [3.986, 2.993, 21.617], [0.488, 9.687, 20.099], [3.915, 3.656, 16.086], [7.671, 3.532, 16.323], [2.239, 3.319, 19.802], [9.238, 8.572, 19.807], [7.488, 9.686, 20.098], [9.237, 0.599, 19.617], [5.716, 5.995, 17.557], [5.737, 8.572, 19.806], [2.237, 0.6, 19.615], [9.237, 7.094, 21.189], [9.236, 1.852, 21.198], [2.238, 7.095, 21.189], [0.26, 7.352, 17.681], [9.188, 0.583, 17.377], [0.488, 2.995, 21.614], [9.285, 6.098, 17.627], [5.737, 1.848, 21.196], [4.067, 4.946, 14.466], [3.888, 8.549, 16.252], [0.531, 4.955, 13.968], [6.053, 4.747, 15.943], [0.449, 4.742, 17.966], [7.481, 4.678, 18.05], [5.39, 2.096, 15.437], [9.237, 3.32, 19.804], [3.992, 0.551, 21.571], [2.196, 2.371, 16.087], [3.989, 5.799, 21.559], [9.068, 4.987, 16.016], [2.158, 7.632, 15.98], [0.578, 10.512, 17.775], [5.614, 0.828, 13.851], [9.239, 5.847, 19.602], [5.736, 3.32, 19.803], [7.487, 4.434, 20.085], [2.238, 8.573, 19.807], [4.203, 4.581, 17.866], [2.873, 9.665, 13.511], [2.238, 1.85, 21.197], [7.444, 9.915, 17.891], [0.488, 8.24, 21.618], [0.197, 4.778, 11.979], [2.867, 10.328, 15.456], [4.106, 3.634, 11.982], [2.306, 6.261, 14.133], [5.726, 6.288, 14.051], [2.244, 5.009, 16.11], [4.837, 9.76, 12.421], [0.446, 3.78, 15.798], [3.93, 8.065, 14.135], [8.153, 3.211, 14.417]]}, "run_times": ["melt and quench of 2 cells with the learned potential PET-MAD, 64 runs (154 atoms): 2,004 to 4,438 s each on 4 vCPUs (AMD EPYC, Intel Xeon).", "r²SCAN relaxation, 128 runs (154 atoms): 98 to 738 s each on 16 vCPUs (AMD EPYC, Intel Xeon).", "HSE06 single point, 4 runs (154 atoms): 364 to 607 s each on 16 vCPUs (AMD EPYC)."]}